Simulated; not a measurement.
{"formula": "Ba4TeSe3", "space_group": "Pmmm", "property": "phonon spectrum", "method": {"name": "harmonic phonons by finite displacements in r²SCAN+rVV10", "program": "The DFT code for the forces and phonopy 4.13 for the interpolation, with our own scripts for the force constants and sums", "known_error": "In our tests of r²SCAN on insulators without moments, the highest optical frequency at Γ, without any longitudinal shift, was typically 1.3% from the measured one (91 crystals) and the entropy at 298 K 1.2% (62), with nine in ten within about 6 and 4%, but one soft polar mode was 30% too low."}, "notes": ["The force constants are from frozen waves at 10 distinct wavevectors, on a superlattice that is at least 16 Å across.", "The LO–TO splitting is from Born charges and ε∞ found by perturbation theory with r²SCAN.", "The optical frequencies at Γ are without the shift of the longitudinal modes.", "The sums over the modes are given whether or not the crystal survives to each temperature, and leave out anharmonicity and thermal expansion.", "An instability between the calculated wavevectors could be missed, as could a weak one to a uniform strain.", "The Debye temperature is that of a Debye spectrum with the same mean frequency, and can lie far from the usual one, which rests on the sound waves.", "The dispersion's lines are in the reciprocal axes of the conventional cell, and run from Γ up to the wave that doubles the primitive cell. A point with * is interpolated, which is least sure for the lowest branches, and can make a real mode imaginary. At ζ = 0 the longitudinal modes have their shift for that direction.", "Wavevectors q are in the reciprocal axes of the conventional cell.", "The values leave out spin–orbit coupling.", "The remaining notes are on the crystal's structure and ground state.", "The gap in r²SCAN+rVV10 is typically 20 to 30% too narrow, by our tests.", "With spin–orbit coupling a gap in r²SCAN+rVV10 is usually too narrow, so it needn't be nearer the real one than the gap without."], "values": {"has_imaginary_modes": false, "highest_frequency_cm-1": 169, "optical_frequencies_at_gamma_cm-1": [48, 50, 54, 57, 66, 81, 83, 96, 96, 98, 99, 102, 102, 103, 106, 107, 114, 123, 132, 136, 136], "highest_longitudinal_frequency_at_gamma_cm-1": 169, "frequencies_at_zone_boundary_cm-1": {"q = (0, 0, 1/2)": [29, 30, 44, 46, 57, 60, 61, 70, 70, 80, 81, 86, 98, 99, 102, 102, 103, 107, 117, 122, 122, 136, 151, 165], "q = (0, 1/2, 0)": [35, 35, 36, 37, 63, 65, 77, 81, 82, 95, 97, 98, 98, 100, 101, 103, 115, 120, 124, 124, 130, 131, 131, 141], "q = (1/2, 0, 0)": [45, 50, 50, 51, 58, 59, 64, 81, 82, 82, 98, 99, 99, 102, 102, 103, 106, 107, 107, 118, 125, 135, 136, 136], "q = (1/2, 0, 1/2)": [46, 54, 56, 59, 61, 64, 65, 71, 78, 90, 93, 99, 101, 101, 101, 103, 109, 111, 113, 118, 124, 124, 135, 135], "q = (0, 1/2, 1/2)": [49, 54, 56, 58, 59, 62, 63, 72, 87, 87, 90, 98, 100, 102, 103, 104, 105, 105, 113, 123, 136, 140, 142, 152], "q = (1/2, 1/2, 0)": [63, 64, 64, 65, 74, 74, 77, 80, 83, 98, 98, 99, 102, 104, 106, 107, 107, 108, 118, 120, 125, 129, 131, 136], "q = (1/2, 1/2, 1/2)": [64, 65, 66, 66, 68, 73, 82, 84, 92, 97, 98, 98, 103, 103, 103, 105, 113, 114, 115, 119, 122, 123, 127, 136]}, "dispersion_cm-1": {"(ζ, 0, 0)": {"ζ = 0": [0, 0, 0, 48, 50, 54, 57, 66, 81, 83, 97, 98, 98, 99, 103, 103, 106, 107, 114, 114, 132, 136, 136, 168], "ζ = 1/8*": [13, 24, 32, 52, 54, 56, 58, 67, 77, 82, 93, 96, 100, 100, 103, 104, 107, 109, 112, 118, 129, 132, 136, 166], "ζ = 1/4*": [28, 45, 50, 53, 60, 61, 65, 69, 76, 76, 92, 94, 100, 102, 102, 105, 106, 110, 113, 121, 125, 125, 137, 160], "ζ = 3/8*": [41, 50, 51, 55, 56, 60, 69, 75, 81, 84, 87, 99, 100, 103, 104, 105, 105, 107, 110, 116, 124, 127, 136, 150], "ζ = 1/2": [45, 50, 50, 51, 58, 59, 64, 81, 82, 82, 98, 99, 99, 102, 102, 103, 106, 107, 107, 118, 125, 135, 136, 136]}, "(0, ζ, 0)": {"ζ = 0": [0, 0, 0, 48, 50, 54, 57, 66, 81, 84, 96, 97, 99, 102, 103, 103, 106, 107, 114, 123, 127, 132, 136, 166], "ζ = 1/8*": [10, 10, 26, 47, 49, 59, 60, 66, 81, 87, 96, 97, 99, 102, 102, 104, 106, 108, 115, 123, 123, 132, 138, 164], "ζ = 1/4*": [20, 20, 45, 46, 49, 62, 65, 71, 82, 93, 96, 97, 99, 101, 103, 107, 108, 112, 117, 117, 123, 133, 139, 158], "ζ = 3/8*": [29, 29, 41, 42, 63, 65, 67, 80, 82, 93, 97, 97, 99, 101, 103, 107, 113, 117, 118, 122, 124, 132, 136, 149], "ζ = 1/2": [35, 35, 36, 37, 63, 65, 77, 81, 82, 95, 97, 98, 98, 100, 101, 103, 115, 120, 124, 124, 130, 131, 131, 141]}, "(0, 0, ζ)": {"ζ = 0": [0, 0, 0, 48, 50, 54, 57, 66, 81, 83, 96, 98, 98, 99, 102, 103, 106, 107, 112, 123, 125, 136, 136, 169], "ζ = 1/8*": [8, 12, 16, 49, 49, 53, 61, 64, 79, 83, 93, 97, 98, 99, 102, 102, 107, 108, 112, 122, 123, 136, 139, 168], "ζ = 1/4*": [15, 24, 32, 43, 51, 60, 60, 65, 76, 82, 84, 98, 99, 100, 102, 103, 104, 107, 113, 120, 123, 136, 145, 167], "ζ = 3/8*": [22, 35, 36, 47, 52, 56, 69, 70, 72, 74, 82, 95, 98, 99, 102, 102, 103, 107, 116, 121, 122, 136, 149, 166], "ζ = 1/2": [29, 30, 44, 46, 57, 60, 61, 70, 70, 80, 81, 86, 98, 99, 102, 102, 103, 107, 117, 122, 122, 136, 151, 165]}}, "density_of_states": {"bin_width_cm-1": 10, "percent_of_modes": [0, 0, 1, 2, 4, 8, 11, 8, 6, 13, 19, 9, 9, 5, 2, 1, 1]}, "mean_frequency_cm-1": 93, "mean_frequency_by_element_cm-1": {"Ba": 85, "Te": 92, "Se": 104}, "debye_temperature_of_the_mean_frequency_K": 178, "widest_gap_cm-1": 0, "zero_point_energy_meV_per_atom": 17.3, "vibrational_free_energy_meV_per_atom": {"50 K": 16, "100 K": 8, "200 K": -23, "298 K": -66, "600 K": -242, "1000 K": -535}, "vibrational_entropy_J_per_K_mol_atoms": {"50 K": 8.4, "100 K": 21.1, "200 K": 37.0, "298 K": 46.6, "600 K": 63.9, "1000 K": 76.6}, "isochoric_heat_capacity_J_per_K_mol_atoms": {"50 K": 14.3, "100 K": 21.3, "200 K": 24.0, "298 K": 24.5, "600 K": 24.8, "1000 K": 24.9}, "isochoric_specific_heat_at_298_K_J_per_g_K": 0.214, "mean_on_site_force_constant_N_per_m": {"Ba": 65, "Te": 71, "Se": 53}, "rms_displacement_along_one_axis_at_298_K_Å": {"Ba": 0.109, "Te": 0.106, "Se": 0.112}, "rms_displacement_along_one_axis_at_0_K_Å": {"Ba": 0.041, "Te": 0.041, "Se": 0.048}, "rms_displacement_by_axis_at_298_K_Å": {"Ba": {"a": 0.108, "b": 0.11, "c": 0.108}, "Te": {"a": 0.11, "b": 0.102, "c": 0.107}, "Se": {"a": 0.11, "b": 0.115, "c": 0.111}}}, "structure": {"cell": {"a": 4.738, "b": 6.729, "c": 9.503}, "sites": [["Ba", "1a", 0, 0, 0], ["Ba", "1c", 0, 0, 0.5], ["Ba", "2t", 0.5, 0.5, 0.2625], ["Te", "1e", 0, 0.5, 0], ["Se", "1g", 0, 0.5, 0.5], ["Se", "2s", 0.5, 0, 0.253]], "relaxed_in": "r²SCAN+rVV10", "starting_structure": "a calculated one from the Open Quantum Materials Database"}, "ground_state": {"method": "r²SCAN+rVV10", "program": "dft", "energy_above_hull_meV_per_atom": 19, "magnetic_order": "none"}, "notes_on_the_results": {"notes": ["The zone's boundary is listed only where a wave doubles the cell. The softest mode there has 56% of its kinetic energy on Ba, 29% on Te and 15% on Se, and moves the atoms mostly along b.", "The spectrum has no gap wider than 6 cm⁻¹."]}, "run_times": {"this_property": ["r²SCAN+rVV10 single point (8 atoms, 128 k-points): 24 s on 4 vCPUs (Intel Xeon).", "r²SCAN+rVV10 single point, 56 runs: from 10 s (8 atoms, 128 k-points) to 95 s (32 atoms, 32 k-points) on 16 vCPUs, summing to 38 min.", "r²SCAN DFPT permittivity and Born charges with their ground state (8 atoms, 48 k-points, further k-points of its own for the field's response): 33 s on 16 vCPUs (AMD EPYC).", "phonopy, phonon spectrum and thermal properties from given force constants (8 atoms): 2 s on 4 vCPUs (AMD EPYC).", "phonopy, phonon density of states from given force constants (8 atoms): 2 s on 4 vCPUs (AMD EPYC).", "phonopy, phonon dispersion from given force constants (8 atoms): 2 s on 4 vCPUs (AMD EPYC).", "Together these used 10 vCPU-hours."]}}